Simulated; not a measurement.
{"formula": "Zn8Si", "space_group": "I4/mmm", "property": "orbital make-up of the electronic states", "method": {"name": "r²SCAN, with Löwdin's projections of the states", "program": "our DFT code", "known_error": "In our tests on 61 crystals, our DFT code and VASP agreed within 0.05 eV on a centre and 1 point on a share nine times in ten, but another choice of orbitals often changes a share by 10 to 60% of itself, and typically moves a centre by 0.1 eV, or by 0.3 for an early metal's d and 0.7 for a metal's p."}, "notes": ["Our DFT code projects the states on free atoms' orbitals, made orthogonal by Löwdin's method, and our own script averages over energy, so counts and shares are approximate.", "A shell's centre is the mean energy of the middle 80% of its filled states, over all its element's atoms, and its marks are the means around their 10% and 90% points. Its count includes its share of the bonds, so a formally empty shell has one too.", "In our tests against measurement (in arXiv:1505.05245 and arXiv:2007.11150), r²SCAN put the d states of Zn and Cd 1.6 to 3.2 eV too high.", "Energies are from the Fermi level, and states are counted down to −17 eV. A shell may have gaps between its marks, so its centre is a mean and needn't be a level. Weight in a distant band can pull a mark far out, and the centre too.", "Densities of states are of both spins, and are converged to about 5%, except beside narrow peaks and in dips. Those at the Fermi level are averaged over about 0.1 eV, so beside a steep edge they take in its tail."], "caution": "Some of these results are doubtful; see the notes after them.", "values": {"filled_shells": {"Zn 3d": {"electrons_per_atom": 10.0, "centre_eV": -7.98, "lower_mark_eV": -8.6, "upper_mark_eV": -7.4}, "Si 3p": {"electrons_per_atom": 3.9, "centre_eV": -4.23, "lower_mark_eV": -8.6, "upper_mark_eV": -1.1}}, "states_at_the_fermi_level_per_eV_per_atom": 0.28, "mean_states_per_eV_per_atom_in_ranges_from_the_fermi_level": {"−1.5 to 0 eV": 0.28, "−0.3 to 0 eV": 0.27, "0 to 0.3 eV": 0.28, "0 to 1.5 eV": 0.29}, "shares_at_the_fermi_level_percent": {"Si 3p": 11, "Zn 3d": 3, "the rest": 86}, "states_at_the_fermi_level_per_eV_per_atom_of_its_element": {"Zn 3d": 0.009, "Si 3p": 0.28}}, "structure": {"cell": {"a": 8.24, "c": 3.837}, "sites": [["Zn", "8h", 0.3328, 0.3328, 0], ["Zn", "8i", 0.3349, 0, 0], ["Si", "2a", 0, 0, 0]], "relaxed_in": "r²SCAN", "starting_structure": "a calculated one from the Alexandria database"}, "ground_state": {"method": "r²SCAN", "program": "our DFT code", "energy_above_hull_meV_per_atom": 114, "magnetic_order": "none"}, "notes_on_the_results": {"notes": ["Within 1.5 eV of the Fermi level the density of states, per eV and atom and averaged over about 0.1 eV, is highest (0.32) at the upper end of that range. Within 1.5 eV of the Fermi level it is lowest (0.25) at −0.45 eV.", "The rest of the states lies in shells that aren't named, such as most elements' outer s, or in no orbital, as between the atoms. At the Fermi level it is so large that the named shells are a poor description. Most metals' empty p shells aren't projected on, so their neighbours' counts and shares take in part of that weight."]}, "run_times": {"this_property": ["Our DFT code, r²SCAN single point with density of states (9 atoms, 10×10×10 k-mesh, 19×19×19 k-mesh for the density of states): 31 s on 16 vCPUs (Intel Xeon)."]}}